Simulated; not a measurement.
{"formula": "ZnB9N", "space_group": "R-3m", "property": "spin–orbit splittings at the band edges", "method": {"name": "r²SCAN with spin–orbit coupling", "program": "dft", "known_error": "In our tests on 11 semiconductors with no atom heavier than tellurium, r²SCAN's split-off energies were typically 5% under the measured ones (in Carrier and Wei, arXiv:cond-mat/0403409), while its gaps are usually too narrow, and its spin splittings have had only one test against measurement (Sakano et al., arXiv:1205.3005)."}, "notes": ["The bands, and so the gap, were made self-consistent with spin–orbit coupling, with no atom moved.", "The crystal has an inversion, which with time reversal keeps every level twofold, so no band's spins are split.", "Coordinates of k are in the reciprocal axes of the conventional cell."], "values": {"r²SCAN_gap_without_the_coupling_eV": 0.76, "r²SCAN_gap_with_the_coupling_eV": 0.76, "valence_top_at": "zone-boundary point k = (0, 0, 1.5)", "conduction_bottom_at": "zone-boundary point k = (0.5, 0, 0.5)", "valence_spin_splitting_meV": 0, "valence_spin_splitting_coefficient_α_eV_Å": 0, "conduction_spin_splitting_meV": 0, "conduction_spin_splitting_coefficient_α_eV_Å": 0}, "structure": {"cell": {"a": 5.459, "c": 19.951}, "sites": [["Zn", "6c", 0, 0, 0.1938], ["B", "18h", 0.1077, 0.8923, 0.536], ["B", "18h", 0.1085, 0.8915, 0.067], ["B", "18h", 0.1564, 0.8436, 0.6834], ["N", "6c", 0, 0, 0.2972]], "relaxed_in": "r²SCAN", "starting_structure": "a guess, made by putting other elements into another crystal's structure, and relaxing or resizing it with learned potentials"}, "ground_state": {"method": "r²SCAN", "program": "dft", "energy_above_hull_meV_per_atom": 1, "magnetic_order": "none"}, "notes_on_the_results": {"notes": ["Without the coupling, neither edge is a threefold level that lies clear of the other bands, so no split-off energy is given.", "The remaining notes are on the crystal's structure and ground state.", "At its size, the gap in r²SCAN is typically 20 to 40% too narrow, by our tests, and can be under half the real one."]}, "run_times": {"this_property": ["r²SCAN+SOC single point with band energies (22 atoms, 108 k-points, with a search for the band edges over many further k-points): 10 s on 16 vCPUs (AMD EPYC)."]}}